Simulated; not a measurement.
{"material": "amorphous SiO₂/largely crystalline HfO₂ with an oxide layer of In", "family": "dipole layers between amorphous silica and largely crystalline hafnia", "design": {"dopant": "In", "codopant": null, "share": 50}, "added_cations_1e14_per_cm2": {"In": 7.26}, "method": "Learned potentials made this structure. NEP89 quenched the two films, and PET-MAD relaxed them, and then, with every mass set to 25 u, melted the middle of the stack at 5000 K, held it at 3200 K for 4.5 ps, cooled it to 1400 K in 9 ps and then to 100 K, and relaxed it. r²SCAN at 500 eV (PAW, Γ point, dipole correction) then relaxed it for up to 12 steps, towards 0.12 eV/Å. Atoms tagged 0 stayed where the potentials put them, and those tagged 2 moved as one body. The undoped stacks' and crystalline oxides' values were calculated beforehand in the DFT code, with the same PAW files. A threshold shift is the vacuum step of a blank, which is the same stack with a layer of HfO₂, less this stack's.", "check_against_measurements": "This method missed its check: for six elements, differences between mean shifts were 0.32 V off, where 0.25 was allowed and predicting no change gives 0.44. That supports a large change's direction, and not its size. The other quantities are unchecked. No measured shift was compared for In.", "limits": "There is no silicon channel, gate metal or fixed charge, and the layer was put at the interface by hand. The potentials have no explicit long-range electrostatics. PET-MAD's energies favour large dipoles more than r²SCAN's do, so it probably exaggerates differences between layers. The slab's free faces can set its gap. The melt's height is fixed by an assumed volume for each oxide, which the added thickness mostly repeats.", "note": "This is one small glass. Its step scatters from glass to glass by 0.6 to 1.2 V, depending on the layer, so only the mean of many is a prediction. A state's shares are as the DFT code divides it among the atoms, and another division would give other shares.", "zero_of_the_shifts": "The blank only adds HfO₂ to HfO₂, which should shift nothing, yet its vacuum step lies 0.26 ± 0.05 V from that of the stack with no layer, for an unknown cause. So the zero of these shifts is unsure by about that much, and those from the blank were mostly more negative than the measured ones. This layer's mean shift is negative from the blank and positive from the stack with no layer, so the calculation doesn't show which way it moves a threshold.", "threshold_shift_of_all_cells_V": {"mean": -0.026, "standard_error": 0.066, "cells": 124, "mean_from_the_stack_with_no_layer": 0.25}, "left_out_of_the_mean_because": "the gap was under 0.2 eV", "r2SCAN": {"vacuum_step_hafnia_less_silica_eV": -3.007, "slab_gap_eV": 0.03, "highest_filled_state_shares": {"Si": 0.04, "O": 0.96, "Hf": 0.0, "In": 0.0}, "lowest_empty_state_shares": {"Si": 0.01, "O": 0.54, "Hf": 0.05, "In": 0.4}, "threshold_shift_V": 1.463, "largest_force_left_eV_per_angstrom": 0.078, "dopants": {"In": {"effective_coordination_number": 4.58, "oxygen_bond_angstrom": 2.12, "share_of_its_oxygens_on_Si": 0.26, "share_of_its_oxygens_on_Hf": 0.74}}, "Si_O_Si_bridges": 44, "oxygens_on_one_Si": 8, "O_O_bonds": 0}, "structure_from_the_learned_potentials": {"cell_angstrom": [10.5, 10.5, 29.0], "elements": "Si O Si Si Si O O O O Si O O Si O O O O O Si O O Si O O Si Si O Si O Si O O O O Si O O Si O Si O O O Si Si O Si Si Si O Si O O O Si O O O O O O O O Si O O O O O Si O O Hf O Hf O O O O O O Hf O O O Hf Hf O Hf O O Hf Hf Hf O O Hf O Hf O O Hf Hf Hf O Hf O O O Hf O O Hf Hf Hf O O O O O O Hf O O Hf O O O O O O O O O O Hf O O Hf Hf O O O O In O O In In O O O O O In O O In O In In O O In", "tags": "00001001110001000001110011011001110110111000011011000011100110111100100022121212221221212222211121112112212222112212212112211122222111111211111111111111111111111111", "positions_angstrom": [[8.664, 9.329, 6.275], [10.185, 8.838, 6.214], [7.684, 6.596, 6.128], [7.259, 2.282, 8.554], [8.254, 9.319, 11.347], [2.057, 10.131, 6.196], [5.978, 1.662, 7.76], [3.584, 5.877, 11.988], [5.063, 8.069, 12.025], [3.498, 4.236, 11.78], [9.453, 3.037, 5.281], [3.985, 9.291, 7.671], [4.941, 5.082, 6.301], [0.269, 1.193, 9.161], [10.035, 4.465, 7.53], [1.264, 8.725, 8.26], [8.048, 9.364, 7.795], [1.68, 3.224, 8.327], [7.469, 8.053, 8.594], [4.318, 0.271, 12.279], [3.685, 7.452, 9.846], [2.715, 0.618, 12.088], [6.226, 5.941, 5.785], [8.746, 0.332, 5.664], [5.368, 4.658, 9.385], [4.532, 6.817, 11.094], [8.416, 2.32, 7.438], [9.59, 1.355, 10.281], [4.176, 3.927, 10.29], [5.539, 1.998, 6.214], [4.389, 0.881, 5.944], [1.172, 7.668, 14.012], [2.06, 9.664, 12.536], [8.05, 1.576, 9.781], [3.386, 0.126, 6.985], [1.916, 3.866, 11.746], [0.377, 4.912, 9.955], [2.026, 5.938, 6.148], [9.392, 10.446, 11.108], [5.273, 9.656, 11.573], [6.658, 3.687, 9.175], [6.88, 1.986, 5.292], [7.811, 8.13, 5.527], [4.512, 8.522, 8.972], [0.859, 4.606, 8.444], [10.084, 2.63, 11.197], [1.382, 1.391, 14.716], [1.22, 8.806, 6.638], [0.358, 4.07, 11.348], [5.725, 5.92, 10.408], [9.922, 4.499, 5.901], [8.8, 5.603, 5.506], [1.813, 5.718, 7.749], [5.887, 7.891, 8.454], [1.873, 9.092, 14.068], [0.99, 10.28, 14.858], [6.84, 9.948, 11.931], [4.932, 5.23, 7.905], [3.539, 5.602, 5.683], [2.343, 1.304, 10.668], [2.177, 1.577, 13.318], [0.9, 5.006, 5.385], [4.956, 9.726, 10.006], [1.83, 1.725, 9.095], [7.968, 8.3, 10.117], [8.702, 8.34, 12.573], [4.967, 3.49, 5.99], [1.839, 7.519, 5.895], [3.191, 8.968, 15.057], [8.409, 1.913, 5.867], [7.998, 6.759, 7.742], [3.024, 1.074, 8.229], [6.261, 5.245, 22.193], [7.373, 3.495, 21.902], [4.611, 10.485, 19.563], [10.094, 10.493, 21.705], [3.073, 3.426, 17.938], [7.703, 1.746, 23.716], [3.083, 7.297, 17.586], [4.894, 1.743, 23.669], [10.093, 3.488, 21.701], [3.597, 10.492, 23.292], [3.779, 5.222, 15.841], [2.125, 10.492, 21.9], [7.374, 10.497, 21.903], [1.909, 8.872, 18.276], [1.009, 1.742, 22.182], [5.959, 5.308, 19.996], [1.011, 8.742, 22.184], [2.452, 8.744, 23.714], [2.452, 1.745, 23.708], [8.849, 3.493, 23.29], [1.011, 5.241, 22.183], [10.054, 3.384, 19.627], [8.304, 2.188, 16.686], [5.838, 3.457, 18.043], [6.262, 8.747, 22.191], [5.742, 8.625, 15.243], [9.403, 6.709, 16.558], [3.194, 10.444, 17.754], [4.845, 10.495, 21.709], [4.546, 7.018, 19.557], [7.668, 8.598, 14.531], [8.848, 10.495, 23.292], [7.705, 5.244, 23.719], [2.025, 1.726, 18.128], [10.146, 1.744, 23.661], [4.895, 5.244, 23.667], [2.123, 6.992, 21.901], [6.258, 1.746, 22.192], [5.851, 10.338, 17.925], [5.275, 1.736, 15.571], [3.597, 6.992, 23.293], [3.595, 3.492, 23.292], [9.837, 0.004, 19.6], [10.092, 6.992, 21.701], [4.895, 8.742, 23.664], [3.433, 8.758, 19.7], [2.452, 5.242, 23.713], [10.44, 2.08, 14.955], [3.458, 1.688, 19.651], [8.851, 6.993, 23.292], [7.705, 8.749, 23.718], [8.27, 3.878, 18.883], [4.457, 3.532, 19.535], [3.429, 5.362, 19.462], [4.844, 6.993, 21.708], [10.147, 5.241, 23.658], [4.844, 3.493, 21.709], [2.124, 3.494, 21.896], [10.147, 8.738, 23.66], [0.382, 2.964, 17.833], [0.838, 8.902, 20.01], [5.973, 8.72, 20.015], [0.835, 1.684, 19.993], [7.303, 8.73, 18.394], [0.466, 5.208, 19.911], [7.373, 6.996, 21.908], [7.326, 1.911, 18.439], [6.948, 5.2, 18.121], [0.545, 0.053, 17.819], [8.152, 8.388, 16.527], [8.349, 6.696, 18.457], [0.353, 7.64, 17.71], [4.32, 7.211, 15.82], [4.218, 3.548, 13.029], [8.358, 0.027, 18.074], [9.688, 3.623, 16.179], [10.016, 7.098, 19.656], [5.784, 7.011, 17.866], [5.964, 1.677, 20.021], [2.379, 1.898, 15.894], [10.095, 4.955, 12.46], [8.939, 6.978, 14.641], [4.651, 10.413, 16.014], [8.76, 1.702, 19.876], [0.44, 5.305, 16.383], [10.149, 6.864, 12.961], [8.395, 10.312, 14.639], [9.431, 0.464, 16.218], [2.256, 5.282, 17.481], [8.714, 8.823, 19.834], [8.12, 5.098, 16.427], [4.076, 3.255, 15.05]]}, "structure_after_r2SCAN": {"cell_angstrom": [10.5, 10.5, 29.0], "elements": "Si O Si Si Si O O O O Si O O Si O O O O O Si O O Si O O Si Si O Si O Si O O O O Si O O Si O Si O O O Si Si O Si Si Si O Si O O O Si O O O O O O O O Si O O O O O Si O O Hf O Hf O O O O O O Hf O O O Hf Hf O Hf O O Hf Hf Hf O O Hf O Hf O O Hf Hf Hf O Hf O O O Hf O O Hf Hf Hf O O O O O O Hf O O Hf O O O O O O O O O O Hf O O Hf Hf O O O O In O O In In O O O O O In O O In O In In O O In", "tags": "00001001110001000001110011011001110110111000011011000011100110111100100022121212221221212222211121112112212222112212212112211122222111111211111111111111111111111111", "positions_angstrom": [[8.664, 9.329, 6.275], [10.185, 8.838, 6.214], [7.684, 6.596, 6.128], [7.259, 2.282, 8.554], [8.305, 9.31, 11.287], [2.057, 10.131, 6.196], [5.978, 1.662, 7.76], [3.586, 5.834, 11.952], [5.069, 8.028, 12.016], [3.517, 4.197, 11.695], [9.453, 3.037, 5.281], [3.985, 9.291, 7.671], [4.941, 5.082, 6.301], [0.26, 1.187, 9.097], [10.035, 4.465, 7.53], [1.264, 8.725, 8.26], [8.048, 9.364, 7.795], [1.68, 3.224, 8.327], [7.469, 8.053, 8.594], [4.361, 0.234, 12.258], [3.684, 7.454, 9.846], [2.764, 0.563, 11.979], [6.226, 5.941, 5.785], [8.746, 0.332, 5.664], [5.389, 4.655, 9.36], [4.53, 6.79, 11.07], [8.416, 2.32, 7.438], [9.597, 1.338, 10.222], [4.178, 3.914, 10.207], [5.539, 1.998, 6.214], [4.389, 0.881, 5.944], [1.143, 7.631, 13.899], [2.101, 9.608, 12.394], [8.042, 1.553, 9.769], [3.386, 0.126, 6.985], [1.945, 3.807, 11.675], [0.367, 4.904, 9.958], [2.026, 5.938, 6.148], [9.42, 10.442, 11.056], [5.311, 9.608, 11.567], [6.686, 3.693, 9.171], [6.88, 1.986, 5.292], [7.811, 8.13, 5.527], [4.512, 8.522, 8.972], [0.859, 4.606, 8.444], [10.106, 2.583, 11.154], [1.383, 1.346, 14.53], [1.22, 8.806, 6.638], [0.382, 4.009, 11.32], [5.733, 5.902, 10.4], [9.922, 4.499, 5.901], [8.8, 5.603, 5.506], [1.813, 5.718, 7.749], [5.887, 7.891, 8.454], [1.87, 9.04, 13.913], [0.992, 10.239, 14.684], [6.884, 9.859, 11.956], [4.932, 5.23, 7.905], [3.539, 5.602, 5.683], [2.355, 1.282, 10.604], [2.241, 1.533, 13.189], [0.9, 5.006, 5.385], [4.993, 9.711, 10.008], [1.817, 1.716, 9.054], [7.96, 8.275, 10.105], [8.826, 8.319, 12.452], [4.967, 3.49, 5.99], [1.839, 7.519, 5.895], [3.173, 8.905, 14.915], [8.409, 1.913, 5.867], [7.998, 6.759, 7.742], [3.024, 1.074, 8.229], [6.255, 5.183, 21.905], [7.367, 3.433, 21.615], [4.611, 10.416, 19.276], [10.088, 10.43, 21.417], [3.038, 3.39, 17.73], [7.698, 1.684, 23.429], [3.101, 7.206, 17.368], [4.889, 1.68, 23.381], [10.087, 3.426, 21.413], [3.591, 10.43, 23.004], [3.739, 5.136, 15.602], [2.119, 10.429, 21.612], [7.368, 10.435, 21.616], [1.937, 8.801, 17.993], [1.003, 1.68, 21.894], [5.977, 5.251, 19.728], [1.005, 8.68, 21.897], [2.447, 8.681, 23.427], [2.446, 1.683, 23.42], [8.843, 3.43, 23.002], [1.005, 5.179, 21.895], [10.047, 3.325, 19.334], [8.311, 2.132, 16.418], [5.826, 3.412, 17.762], [6.256, 8.684, 21.903], [5.752, 8.56, 14.988], [9.4, 6.635, 16.289], [3.189, 10.391, 17.521], [4.839, 10.433, 21.421], [4.548, 6.953, 19.274], [7.674, 8.548, 14.288], [8.842, 10.432, 23.004], [7.7, 5.181, 23.431], [2.021, 1.67, 17.877], [10.141, 1.681, 23.374], [4.889, 5.182, 23.38], [2.117, 6.93, 21.613], [6.253, 1.683, 21.904], [5.835, 10.201, 17.655], [5.288, 1.666, 15.444], [3.592, 6.929, 23.005], [3.589, 3.43, 23.004], [9.831, -0.055, 19.313], [10.086, 6.929, 21.413], [4.889, 8.68, 23.377], [3.438, 8.69, 19.44], [2.446, 5.18, 23.426], [10.434, 2.025, 14.675], [3.473, 1.626, 19.388], [8.845, 6.931, 23.005], [7.699, 8.687, 23.431], [8.257, 3.822, 18.626], [4.459, 3.472, 19.264], [3.447, 5.296, 19.244], [4.838, 6.931, 21.42], [10.141, 5.178, 23.37], [4.838, 3.43, 21.422], [2.118, 3.432, 21.609], [10.141, 8.676, 23.373], [0.352, 2.898, 17.548], [0.851, 8.839, 19.729], [5.983, 8.646, 19.755], [0.835, 1.632, 19.725], [7.305, 8.671, 18.116], [0.476, 5.143, 19.635], [7.367, 6.934, 21.62], [7.337, 1.886, 18.156], [6.947, 5.146, 17.84], [0.536, -0.003, 17.554], [8.177, 8.335, 16.279], [8.359, 6.617, 18.199], [0.37, 7.586, 17.421], [4.336, 7.114, 15.556], [4.283, 3.471, 12.885], [8.338, -0.021, 17.816], [9.673, 3.569, 15.846], [10.038, 7.04, 19.36], [5.795, 6.946, 17.592], [5.976, 1.603, 19.734], [2.351, 1.861, 15.721], [10.149, 4.839, 12.488], [8.876, 6.863, 14.404], [4.678, 10.313, 15.738], [8.769, 1.648, 19.593], [0.428, 5.241, 16.1], [10.183, 6.785, 12.792], [8.373, 10.272, 14.416], [9.443, 0.402, 15.966], [2.232, 5.227, 17.2], [8.729, 8.758, 19.546], [8.108, 5.02, 16.169], [4.1, 3.17, 14.884]]}, "run_times": ["melt and quench of 2 cells with the learned potential PET-MAD, 64 runs (164 atoms): 2,241 to 4,167 s each on 4 vCPUs (AMD EPYC, Intel Xeon).", "r²SCAN relaxation, 127 runs (164 atoms): 98 to 1,196 s each on 16 vCPUs (AMD EPYC, Intel Xeon).", "HSE06 single point, 4 runs (164 atoms): 420 to 508 s each on 16 vCPUs (AMD EPYC)."]}